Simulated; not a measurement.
{"formula": "Fr3CoF6", "space_group": "P-1", "property": "effective masses", "method": {"name": "r²SCAN+U without spin–orbit coupling or phonons, as the bare bands' conductivity masses, averaged over each edge's carriers at 300 K", "program": "The DFT code and BoltzTraP2 26.3.1"}, "notes": ["A carrier's mass is the harmonic mean over directions.", "The distance to the next band is the least at one k-point, among the states within 0.1 eV of the edge.", "Spin–orbit coupling on its heavy atoms can change the masses markedly.", "The moments are held in their order, which a real crystal may have lost at 300 K. Another order, even of nearly the same energy, can halve or double a heavy mass.", "Values are capped at 50 mₑ. A heavier mass is only rough, and the interpolation's noise can make it far too light.", "These masses can depend strongly on the U, and with the same U two codes differed by a quarter in one of our tests. Real carriers in such a crystal may hop as small polarons, which are left out.", "The remaining notes are on the crystal's structure and ground state.", "Nearly all the compounds of Fr from which the hull is built are copies of like elements' compounds, so a missing competing phase is likelier than usual.", "In our tests on five chlorides and bromides, the gap in r²SCAN with a U was up to 1.5 eV too narrow. We have tested no fluoride, whose gap may be several eV too narrow.", "r²SCAN+U can choose the wrong magnetic order, or give one to a crystal that really has none.", "With a U, an order of the d orbitals can distort a crystal far more than it really does."], "caution": "Some of these results are doubtful; see the notes after them.", "structure": {"cell": {"a": 6.639, "b": 6.677, "c": 6.858, "alpha": 61.02, "beta": 61.83, "gamma": 60.44}, "sites": [["Fr", "1a", 0, 0, 0], ["Fr", "2i", 0.2507, 0.2437, 0.2629], ["Co", "1h", 0.5, 0.5, 0.5], ["F", "2i", 0.2662, 0.3346, 0.6616], ["F", "2i", 0.2784, 0.7413, 0.6607], ["F", "2i", 0.3649, 0.7016, 0.2484]], "relaxed_in": "r²SCAN+U (U = 2.3 eV on Co)", "starting_structure": "a guess, made by putting other elements into another crystal's structure, with its cell estimated from like compounds, by learned potentials and a fit to DFT's volumes"}, "values": {"electron_mass_mₑ": "over 50", "electron_masses_by_direction_mₑ": {"at 5° from [01−1]": "over 50", "at 22° from the normal to the bc plane": "over 50", "at 2° from [111]": "over 50"}, "electron_density_of_states_mass_mₑ": 20, "effective_density_of_conduction_states_at_300_K_per_cm3": 2.3e+21, "distance_to_the_next_conduction_band_of_its_spin_eV": 0.16, "hole_mass_mₑ": "over 50", "hole_masses_by_direction_mₑ": {"at 18° from [1−1−1]": 38, "at 24° from [01−1]": "over 50", "at 10° from [101]": "over 50"}, "hole_density_of_states_mass_mₑ": 23, "effective_density_of_valence_states_at_300_K_per_cm3": 2.7e+21, "distance_to_the_next_valence_band_of_its_spin_eV": 0.0}, "ground_state": {"method": "r²SCAN+U", "program": "dft", "energy_above_hull_meV_per_atom": 0, "magnetic_order": "antiferromagnetic"}, "notes_on_the_results": {"notes": ["Electrons: 77 mₑ at 5° from [01−1], 300 at 22° from the normal to the bc plane and 7900 at 2° from [111], with a harmonic mean of 180. Their density-of-states mass, with all bands and valleys, is 20.4 mₑ. At the edge's own wavevector, the next band of its spin lies 0.21 eV higher. Among the states within 0.1 eV of the edge, that vertical distance falls to about 0.16 eV.", "Holes: 37.8 mₑ at 18° from [1−1−1], 110 at 24° from [01−1] and 150 at 10° from [101], with a harmonic mean of 71. Their density-of-states mass, with all bands and valleys, is 22.5 mₑ. At the edge's own wavevector, the next band of its spin lies 0.03 eV lower. Among the states within 0.1 eV of the edge, that vertical distance falls to zero.", "The magnetic cell is twice as large as the crystal's primitive cell. That folds the bands, so the next band can be the same one, brought from another wavevector.", "The interpolation failed our checks on a uniform k-mesh of 126 points, so these masses are from one of 360, with any finer points near the band edges.", "The remaining notes are on the crystal's structure and ground state.", "The crystal's relaxation began in space group Fm-3m with 10 atoms in the primitive cell, and didn't keep that symmetry."], "on_the_method": {"known_error": "We have no test on magnets or on bands as narrow as its electrons' and holes', whose masses depend strongly on the functional and the U, and whose real carriers often hop as small polarons."}}, "run_times": {"this_property": ["r²SCAN+U single point with band energies, 8 runs (20 atoms, 108 k-points, spin-polarised): from 2.1 min (bands at 40 k-points) to 5.6 min (bands at 320 k-points) on 16 vCPUs (Intel Xeon), summing to 33 min.", "BoltzTraP2, band interpolation and Boltzmann transport, 2 runs (20 atoms, 10 bands): 4 s (434 irreducible k-points) and 6 s (64 irreducible k-points) on 4 vCPUs (AMD EPYC).", "Together these used 8.7 vCPU-hours."]}}